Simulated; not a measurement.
{"formula": "SrCaMgSbAs", "space_group": "Cmc2_1", "property": "point defect", "of": {"defect": "C on Sb's site"}, "method": {"name": "DD-RSH-CAM supercell at one k-point, with the atoms held where r²SCAN+rVV10 left them after a search in PBEsol, and corrected for its size", "program": "VASP 6.6.1, with our DFT code for the band gap and the permittivities, and pydefect 0.10.1 for the correction", "known_error": "Four deep acceptors' levels were 0.4 to 1.2 eV deeper than measured."}, "notes": ["Charges from +3 to −1 were calculated, in a supercell of 50 atoms whose images lie 11.7 Å apart. There, at one mean-value k-point, away from Γ, VASP relaxed 17 defect structures with PBEsol, and then, with r²SCAN+rVV10, the best at each charge that the defect held. A relaxation stops, often at its first step in the second functional, once it is predicted to gain under 4 meV more in the first or 8 meV in the second, and that gain is counted. One that runs out of steps may have up to 50 meV left. The size correction (after Kumagai and Oba) uses a static permittivity of 13.5 to 15.1 by axis.", "VASP then ran DD-RSH-CAM on six of the defect's structures and on the perfect cell, with the atoms held. Those are the states that were stable in r²SCAN or might become so, and the hybrid hasn't tested any other charge. The valence-band top is the perfect cell's highest level, moved by r²SCAN's step from its k-point to the true top, and the gap of 1.7 eV is DD-RSH-CAM's by our DFT code. These values leave out spin–orbit coupling, which narrows the ground state's gap by 0.14 eV. DD-RSH-CAM's share of exact exchange falls from 100% at short range to 12% at long range, which is the inverse of the crystal's electronic permittivity, and is half way between at 0.4 Å.", "Only the nearest neighbours are listed, so longer bonds may be left out.", "The remaining notes are on the crystal's structure and ground state.", "The gap in r²SCAN+rVV10 is typically 20 to 30% too narrow, by our tests.", "With spin–orbit coupling a gap in r²SCAN+rVV10 is usually too narrow, so it needn't be nearer the real one than the gap without."], "caution": "Some of these results are doubtful; see the notes after them.", "structure": {"cell": {"a": 4.494, "b": 17.094, "c": 7.605}, "sites": [["Sr", "4a", 0, 0.2106, 0], ["Ca", "4a", 0, 0.0344, 0.3557], ["Mg", "4a", 0, 0.4036, 0.1879], ["Sb", "4a", 0, 0.4348, 0.5639], ["As", "4a", 0, 0.1676, 0.5975]], "relaxed_in": "r²SCAN+rVV10", "starting_structure": "a calculated one from the Open Quantum Materials Database"}, "values": {"host_band_gap_eV": 1.7}, "ground_state": {"method": "r²SCAN+rVV10", "program": "our DFT code", "energy_above_hull_meV_per_atom": 0, "magnetic_order": "none"}, "notes_on_the_results": {"notes": ["At a charge of +1 it was run only without spin, between two states that have spin. So a lower state there may have been missed, and the level that skips it isn't settled.", "As the Fermi level rises through the gap, the defect's charge seems to go from +2 to 0, then −1. (+2/0) isn't settled, and came out 0.32 eV above the valence-band top and 1.38 eV below the conduction-band bottom. It takes more than one electron at once, but there the charge +1 lies 0.01 eV higher, so near that a negative U isn't shown. (0/−1) lies 1.02 eV above the valence-band top and 0.68 eV below the conduction-band bottom.", "Counting from the valence-band top, the study from r²SCAN+rVV10's energies, in HSE06's gap of 1.6 eV, has (+2/0) at 0.08 eV; (0/−1) at 0.76 eV. That puts (+2/0) 1.48 eV and (0/−1) 0.80 eV below HSE06's conduction-band bottom.", "At a charge of −1, it has 2 Mg at 2.27 Å and 4 Ca at 2.64 to 3.11 Å, where Sb had 2 Mg at 2.91 Å, 4 Ca at 3.20 to 3.23 Å and 2 Sr at 3.39 Å (of which 2 Sr are now 3.69 to 3.71 Å away), and lies 0.6 Å off the site. At a charge of 0, with one unpaired electron and 76% of the atoms' spin on one C, it has 2 Mg at 2.27 Å and 3 Ca at 2.61 to 3.38 Å, where Sb had 2 Mg at 2.91 Å, 4 Ca at 3.20 to 3.23 Å and 2 Sr at 3.39 Å (of which 2 Sr are now 3.80 Å away and 1 Ca is now 3.41 Å away), and lies 0.7 Å off the site. At a charge of +2, with one unpaired electron and 71% of the atoms' spin on one C, it has 2 Mg at 2.19 to 2.30 Å, 1 Sb at 2.28 Å and 2 Ca at 2.47 Å, where Sb had 2 Mg at 2.91 Å, 4 Ca at 3.20 to 3.23 Å and 2 Sr at 3.39 Å (of which 2 Sr are now 4.62 to 4.66 Å away and 2 Ca are now 4.50 Å away), and lies 1.9 Å off the site."]}, "run_times": {"this_property": ["Our DFT code, r²SCAN DFPT permittivity and Born charges with their ground state (10 atoms, 80 k-points, further k-points of its own for the field's response): 65 s on 16 vCPUs (AMD EPYC).", "Our DFT code, RPA@r²SCAN dielectric matrix at one q-point with its ground state (10 atoms, 3 k-points, 1,218 empty bands, 150 eV screening cutoff): 81 s on 16 vCPUs (AMD EPYC).", "Our DFT code, DD-RSH-CAM single point (10 atoms, 48 k-points): 73 s on 16 vCPUs (Intel Xeon).", "Our DFT code, DD-RSH-CAM's screened stand-in single point with band energies (10 atoms, 48 k-points, bands at 1 k-point): 99 s on 16 vCPUs (Intel Xeon).", "Our DFT code, r²SCAN single point, 2 runs (10 atoms): 16 s (45 k-points) and 40 s (160 k-points) on 4 vCPUs (Intel Xeon).", "Our DFT code, r²SCAN single point with band energies, 2 runs (10 atoms, 45 k-points): 20 s (bands at 8 k-points) and 54 s (bands at 62 k-points) on 4 vCPUs (Intel Xeon).", "Our DFT code, HSE06 single point with band energies (10 atoms, 48 k-points, bands at 1 k-point): 2.4 min on 16 vCPUs (Intel Xeon).", "Our DFT code, r²SCAN single point with band energies (10 atoms, 80 k-points, bands at 4 k-points): 21 s on 4 vCPUs (Intel Xeon).", "Our DFT code, r²SCAN DFPT Γ-point phonons, permittivity and Born charges with their ground state (10 atoms, 80 k-points, further k-points of its own for the field's response): 56 s on 16 vCPUs (AMD EPYC).", "pydefect, finite-size charge corrections, 28 runs: 2 to 4 s each on 4 vCPUs, summing to 74 s.", "Its runs, timed or not, include those on the perfect crystal, and the semilocal search for the defect's structures."]}}